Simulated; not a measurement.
{"material": "amorphous C₇₈B₉Si₈N₅ at 3.133 g/cm³", "family": "covalent amorphous films", "design": {"base": "C", "second": "Si", "second_percent": 8, "third": "N", "third_percent": 5, "fourth": "B", "fourth_percent": 9, "packing": 98}, "nominal_atomic_percent": {"B": 9.0, "C": 78.0, "N": 5.0, "Si": 8.0}, "method": "One cell of this glass, which learned potentials quenched from the melt and DFT then relaxed. One cell's values scatter about the glass's. Springs hindered gas molecules from forming while it was hot, and where there is Si they also hinder any O from bonding to C or H. The density is an input. So fast a quench leaves far more dangling bonds than a real film has, and the composition may really crystallise or unmix. VASP then calculated the cells in r²SCAN+rVV10 at one k-point, without spin. A cell counts as relaxed if no force is over 0.15 eV/Å. A learned potential proposes how the ions follow a strain or a field, and directions in which it slides are pinned. That can leave one cell's modulus a fifth too high. The moduli are Voigt's averages, an upper bound. Neighbours are counted within 0.4 Å of the sum of their covalent radii but not across four-membered rings, and their means are over the atoms other than hydrogen. The mean bond length averages each kind of bond's median, and leaves out bonds to hydrogen. The formation energy is from the elements' crystals and molecules, whose runs had their own cutoff and k-meshes, with no correction. The electrons' responses are plain r²SCAN's. The spectrum is of independent electrons on a finer mesh, with the empty bands raised by HSE06's shift. The index is at 633 nm, from ε∞ in a finite field, with that spectrum's dispersion. A defect's absorption can pull a cell's index below √ε∞.", "check_against_measurements": {"summary": "Against measurements on deposited films, at their measured densities, this method's mean error, and its root-mean-square error in a change, were: Young's modulus 15% high and 31% (9 cases, and 4 with no value); index 31% high and 76% (10 cases, and 7 with no value); dielectric constant κ 4% low and 23% (13 cases, and 1 with no value). Over amorphous materials of all sorts, they were 1% high and 2% for 50 bond lengths, and 1% high and 13% for 53 coordination numbers. The index did no better than predicting no change. No formation energy or thermal conductivity was compared.", "properties": {"Young's modulus": {"bar": "missed, with an error in a change of 31%, against a bar of 22% and 143% for predicting no change", "least_change_taken_as_resolved": "37%"}, "dielectric constant κ": {"bar": "missed, with an error in a change of 23%, against a bar of 15% and 40% for predicting no change", "least_change_taken_as_resolved": "27%"}, "mean bond length": {"bar": "missed, with an error in a change of 2.7% among films, against a bar of 2% and 22% for predicting no change", "least_change_taken_as_resolved": "4%"}, "mean coordination number": {"bar": "missed, with an error in a change of 13% (15% among films), against a bar of 10% and 69% for predicting no change", "least_change_taken_as_resolved": "17%"}}, "failed": {"refractive index": "an error in a change of 76%, against a bar of 3.5% and 18% for predicting no change"}}, "atoms_in_the_cell": {"B": 9, "C": 78, "N": 5, "Si": 8}, "density_g_per_cm3": 3.133, "youngs_modulus_gpa": 549.243, "mean_coordination": 3.8, "mean_bond_length_angstrom": 1.606, "formation_energy_ev_per_atom": 0.464, "pressure_gpa": 13.067, "bulk_modulus_gpa": 318.549, "shear_modulus_gpa": 226.467, "hse06_gap_between_levels_at_gamma_ev": 0.981, "failures": ["It gave no response to a field. Its ε∞ was very uneven or far too large, as a level in the gap can make it, and is left out."], "structure_from_the_learned_potential": {"cubic_cell_side_angstrom": 8.897, "positions_angstrom": {"B": [[3.72, 0.677, 1.131], [6.261, 2.238, 6.113], [0.35, 4.301, 7.171], [6.717, 6.913, 2.597], [5.64, 3.917, 1.849], [6.715, 0.053, 4.289], [0.553, 2.159, 6.493], [0.434, 3.021, 0.279], [4.585, 5.234, 0.778]], "C": [[7.178, 2.424, 2.963], [3.206, 2.62, 6.65], [5.203, 6.428, 2.952], [2.661, 5.547, 3.309], [7.834, 6.697, 7.215], [6.961, 1.327, 7.207], [0.493, 6.951, 1.709], [4.548, 8.739, 2.151], [4.279, 0.248, 3.525], [2.501, 7.561, 3.877], [8.79, 6.953, 8.225], [1.15, 0.689, 0.229], [1.071, 7.199, 4.16], [2.796, 6.992, 2.494], [1.211, 7.095, 7.888], [3.563, 2.148, 1.453], [7.544, 6.076, 4.781], [6.472, 6.293, 7.7], [5.287, 5.571, 5.595], [4.708, 6.501, 4.437], [4.674, 0.625, 7.753], [2.01, 2.155, 7.371], [2.161, 0.73, 8.1], [7.798, 1.294, 0.873], [8.244, 6.623, 5.859], [1.764, 4.636, 7.881], [6.89, 3.883, 2.786], [5.963, 0.403, 1.964], [6.278, 4.129, 4.123], [3.527, 0.136, 8.613], [3.548, 4.623, 2.641], [1.429, 0.132, 1.535], [6.559, 0.727, 0.646], [0.652, 6.981, 5.473], [0.475, 3.53, 5.665], [3.18, 0.458, 5.576], [3.178, 8.808, 4.216], [7.066, 6.776, 1.087], [8.421, 6.839, 0.715], [2.712, 2.69, 4.221], [2.211, 5.377, 0.194], [2.246, 6.886, 0.043], [3.623, 7.453, 8.487], [4.036, 7.229, 7.0], [2.923, 6.42, 6.218], [8.207, 1.917, 2.106], [4.325, 8.732, 6.443], [5.005, 3.49, 4.534], [2.753, 5.049, 6.85], [5.39, 1.06, 4.045], [6.089, 6.796, 0.149], [3.111, 3.181, 0.403], [0.53, 2.843, 1.94], [4.647, 6.819, 0.536], [1.477, 4.691, 3.578], [8.323, 1.515, 7.421], [4.762, 4.213, 5.823], [4.705, 2.675, 2.34], [6.08, 0.76, 8.21], [4.307, 7.273, 2.024], [8.078, 4.734, 2.808], [3.519, 1.907, 5.41], [3.912, 3.387, 3.477], [0.201, 6.903, 3.084], [7.926, 6.124, 3.382], [3.229, 6.404, 4.604], [3.457, 4.02, 6.408], [1.632, 7.131, 6.513], [5.407, 6.546, 6.704], [6.513, 5.214, 4.924], [5.041, 2.044, 5.066], [0.406, 4.174, 2.69], [1.844, 3.174, 8.457], [3.112, 4.551, 0.997], [8.819, 1.377, 8.785], [5.834, 1.708, 2.791], [1.832, 7.474, 1.424], [1.63, 3.706, 4.631]], "N": [[8.334, 3.953, 8.268], [5.717, 3.512, 6.846], [5.554, 4.07, 0.324], [6.925, 8.476, 2.827], [4.849, 5.161, 2.301]], "Si": [[2.042, 1.796, 2.55], [1.591, 0.124, 6.421], [4.52, 2.773, 8.05], [7.769, 2.8, 4.832], [8.711, 0.665, 4.943], [5.646, 7.901, 5.452], [8.72, 0.136, 2.683], [6.726, 4.418, 8.036]]}}, "structure_relaxed_by_dft": {"cubic_cell_side_angstrom": 8.897, "positions_angstrom": {"B": [[3.722, 0.663, 1.142], [6.255, 2.262, 6.123], [0.365, 4.286, 7.145], [6.721, 6.911, 2.594], [5.648, 3.89, 1.849], [6.761, 0.041, 4.309], [0.525, 2.118, 6.441], [0.43, 3.069, 0.278], [4.575, 5.212, 0.786]], "C": [[7.208, 2.411, 3.018], [3.215, 2.62, 6.668], [5.214, 6.43, 2.937], [2.695, 5.562, 3.291], [7.831, 6.724, 7.212], [6.936, 1.326, 7.204], [0.537, 6.862, 1.684], [4.562, 8.733, 2.151], [4.293, 0.238, 3.531], [2.508, 7.571, 3.862], [8.785, 6.971, 8.221], [1.125, 0.68, 0.213], [1.089, 7.182, 4.152], [2.817, 6.99, 2.485], [1.218, 7.056, 7.87], [3.545, 2.119, 1.471], [7.565, 6.064, 4.787], [6.475, 6.333, 7.682], [5.29, 5.588, 5.584], [4.722, 6.525, 4.423], [4.658, 0.622, 7.771], [1.991, 2.14, 7.357], [2.154, 0.714, 8.109], [7.783, 1.352, 0.869], [8.238, 6.639, 5.858], [1.768, 4.658, 7.9], [6.91, 3.868, 2.796], [5.97, 0.411, 1.966], [6.258, 4.137, 4.115], [3.514, 0.112, 8.63], [3.567, 4.623, 2.629], [1.371, 0.1, 1.515], [6.55, 0.741, 0.647], [0.661, 7.031, 5.47], [0.474, 3.573, 5.682], [3.177, 0.467, 5.571], [3.161, 8.836, 4.194], [7.074, 6.743, 1.088], [8.438, 6.78, 0.693], [2.721, 2.724, 4.254], [2.15, 5.372, 0.262], [2.249, 6.88, 0.038], [3.627, 7.433, 8.487], [4.04, 7.24, 6.994], [2.944, 6.441, 6.215], [8.222, 1.91, 2.102], [4.305, 8.746, 6.44], [4.987, 3.502, 4.526], [2.759, 5.073, 6.865], [5.407, 1.054, 4.062], [6.096, 6.782, 0.15], [3.1, 3.154, 0.406], [0.524, 2.867, 1.937], [4.644, 6.804, 0.535], [1.473, 4.728, 3.584], [8.301, 1.488, 7.41], [4.737, 4.234, 5.804], [4.707, 2.655, 2.344], [6.062, 0.751, 8.218], [4.317, 7.265, 2.021], [8.07, 4.744, 2.82], [3.518, 1.922, 5.409], [3.911, 3.387, 3.462], [0.199, 6.926, 3.072], [7.914, 6.141, 3.379], [3.251, 6.422, 4.604], [3.431, 4.033, 6.403], [1.641, 7.128, 6.514], [5.413, 6.578, 6.682], [6.518, 5.194, 4.928], [5.041, 2.057, 5.066], [0.404, 4.188, 2.712], [1.824, 3.175, 8.449], [3.098, 4.534, 1.023], [8.801, 1.376, 8.771], [5.845, 1.697, 2.809], [1.844, 7.466, 1.403], [1.632, 3.739, 4.641]], "N": [[8.335, 3.974, 8.251], [5.698, 3.532, 6.837], [5.571, 4.047, 0.329], [6.941, 8.471, 2.813], [4.88, 5.144, 2.294]], "Si": [[2.02, 1.776, 2.58], [1.577, 0.154, 6.423], [4.5, 2.79, 8.059], [7.827, 2.728, 4.875], [8.703, 0.609, 4.959], [5.623, 7.922, 5.425], [8.73, 0.076, 2.697], [6.726, 4.433, 8.027]]}}, "run_times": ["melt and quenches on learned NEPs in LAMMPS, and an anneal on PET-MAD-S 1.6, 6 runs (100 atoms): 3,282 to 3,587 s each on 4 vCPUs (Intel Xeon).", "r²SCAN+rVV10 relaxation in VASP, 6 runs (100 atoms): 257 to 851 s each on 16 vCPUs (AMD EPYC, Intel Xeon).", "r²SCAN response to a field in VASP, 3 runs (100 atoms): 613 to 865 s each on 16 vCPUs (AMD EPYC, Intel Xeon).", "r²SCAN+rVV10 force constants in VASP, with no result, 2 runs: 248 to 267 s each on 16 vCPUs (Intel Xeon).", "r²SCAN+rVV10 elastic constants in VASP, 6 runs (100 atoms): 419 to 748 s each on 16 vCPUs (AMD EPYC, Intel Xeon).", "HSE06 levels in VASP, 4 runs (100 atoms): 64 to 80 s each on 16 vCPUs (AMD EPYC, Intel Xeon).", "r²SCAN optical spectrum in VASP, 4 runs (100 atoms): 165 to 298 s each on 16 vCPUs (AMD EPYC, Intel Xeon).", "r²SCAN+rVV10 force constants in VASP (100 atoms): 626 s on 16 vCPUs (AMD EPYC).", "r²SCAN response to a field in VASP, with no result: 36 s on 16 vCPUs (AMD EPYC)."]}